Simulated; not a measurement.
{"formula": "Ag2ZnSiSe4", "space_group": "I-4", "property": "surface energy and band edges", "of": {"face": "(1 1 0)", "termination": "half a plane of AgZn, with Se at 0.23 Å beneath it as cut"}, "method": {"name": "r²SCAN on a slab, with HSE06 for the band edges that are marked so", "program": "dft", "known_error": "In our tests on ten faces, ionisation energies were on average 0.4 eV off in HSE06 and 0.8 in r²SCAN, and up to 1.1 and 1.7 too low (MgO), and seven faces' affinities 0.3 and 0.4 eV off on average, and up to 0.9 and 1.2; the surface energy is untested."}, "notes": ["The cut leaves half of one plane on each side, and a face that ends in a whole plane can have very different values.", "The cut breaks 8.8 Ag–Se (2.64 to 2.69 Å) and 4.4 Zn–Se (2.45 Å) bonds per nm², for the two new faces together.", "The slab is bare and stoichiometric. A learned potential (PET-OMat) chose its cut and starting positions, from which r²SCAN relaxed it, with its middle held. A reconstruction may have been missed.", "The remaining notes are on the crystal's structure and ground state.", "r²SCAN puts Cu's and Ag's filled d levels too high, so such a compound's gap is typically 0.6 to 1.1 eV too narrow, and can close."], "caution": "Some of these results are doubtful; see the notes after them.", "values": {"surface_energy_J_per_m2": 0.46, "ionisation_energy_eV": 5.75, "electron_affinity_eV": 4.35, "ionisation_energy_hse06_eV": 6.13, "electron_affinity_hse06_eV": 4.15, "gap_at_face_eV": 1.4, "tensile_surface_stress_averaged_over_directions_N_per_m": 0.1, "outer_atoms_move_out_from_slab_middle_A": {"Zn": -1.17, "Ag": -0.8}}, "structure": {"cell": {"a": 5.981, "c": 10.79}, "sites": [["Ag", "2a", 0, 0, 0], ["Ag", "2c", 0, 0.5, 0.25], ["Zn", "2b", 0, 0, 0.5], ["Si", "2d", 0, 0.5, 0.75], ["Se", "8g", 0.2096, 0.2645, 0.6295]], "relaxed_in": "r²SCAN", "starting_structure": "a calculated one, made by putting other elements into a structure from the Materials Project or the Crystallography Open Database and relaxing it with the learned potential PET-OMat", "slab": {"atoms": 80, "thickness_A": 21.1, "surface_cell": {"a": 8.46, "b": 10.79, "gamma": 90.0}}}, "ground_state": {"method": "r²SCAN", "program": "dft", "energy_above_hull_meV_per_atom": 6, "magnetic_order": "none"}, "notes_on_the_results": {"notes": ["Relaxing forms new Ag–Ag bonds of 2.91 Å.", "It moves Zn atoms by up to 1.3 Å, so the values are of a face that has rearranged, and may no longer end as it was cut.", "Another cut of this face, which the learned potential puts about as low or lower, wasn't calculated to the end or failed a check."]}, "run_times": {"this_property": ["The learned potential PET-OMat, first guess at the structure, which DFT may not use (8 atoms): 14 s on 4 vCPUs (AMD EPYC).", "The learned potential PET-OMat, screening and relaxations of candidate slabs, 5 runs (at most 128 atoms): from 61 s (1 face) to 5.6 min (14 faces) on 16 vCPUs, summing to 10 min.", "r²SCAN single point, 27 runs: from 24 s (48 atoms, 4 k-points, cell with vacuum) to 8.4 min (96 atoms, 28 k-points, cell with vacuum) on 16 vCPUs (AMD EPYC), summing to 48 min.", "r²SCAN single point, 9 runs: from 11 s (8 atoms, 54 k-points) to 34 s (16 atoms, 48 k-points) on 4 vCPUs (AMD EPYC), summing to 3.0 min.", "r²SCAN relaxation in a fixed cell, 4 runs (cell with vacuum): from 41 s (32 atoms, 6 k-points, 7 steps) to 97 s (80 atoms, 4 k-points, 6 steps) on 16 vCPUs (AMD EPYC), summing to 4.9 min.", "r²SCAN single point with band energies, 2 runs (cell with vacuum): 1.9 min (48 atoms, 9 k-points, bands at 20 k-points) and 3.2 min (80 atoms, 6 k-points, bands at 14 k-points) on 16 vCPUs (AMD EPYC).", "r²SCAN single point with band energies, 2 runs (8 atoms, bands at 1 k-point): 7 s (32 k-points) and 10 s (75 k-points) on 4 vCPUs (AMD EPYC).", "HSE06 single point with band energies (8 atoms, 75 k-points, bands at 2 k-points): 37 s on 16 vCPUs (AMD EPYC).", "HSE06 single point (48 atoms, 4 k-points, cell with vacuum): 64 min on 16 vCPUs (AMD EPYC).", "Together these used 36 vCPU-hours.", "These runs were for 9 cuts of its faces together."]}}